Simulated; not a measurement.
{"series": "The ions of Ti(NMe2)ₙ(OH)2, in the gas", "what_changes": "the number of NMe2 ligands, n", "about": "These values are gathered from the members' own records, and the series may have further members that aren't given here. A pair of members is compared in the methods that have both. The methods disagree on it if two put it in opposite orders, each by more than any stated margin, and it's otherwise too close to tell if one is within that margin. Signs are counted likewise. A percentage is null where the mean size is within the margin. Agreement between methods doesn't show that they're right.", "quantities": [{"quantity": "the vertical ionisation energy, in eV", "methods_and_checks": ["Single points in PySCF, in a triple-zeta basis with diffuse functions (quadruple zeta for CCSD(T)), on ωB97X-D3(BJ) structures, with a shared spin–orbit shift and, unless the value is vertical, zero-point energy. A member may never have been made. The check that follows covers only the members that are marked as within it. On 24 measured vertical ionisation energies of transition metals' compounds (d⁰ and d¹⁰ halides and oxides, metallocenes and two carbonyls), ωB97M-V is off by a mean of 0.22 eV (2.3%), which passes the limit of 5% that was set beforehand, as do its trends."], "members": [{"member": "Ti(NMe2)(OH)2", "ωB97M-V": 6.86, "PBE0-D3(BJ)": 6.72, "r²SCAN-D4": 6.47, "B2GP-PLYP-D3(BJ)": 6.47, "CCSD(T)": 6.58}, {"member": "Ti(NMe2)2(OH)2", "ωB97M-V": 7.96, "PBE0-D3(BJ)": 7.72, "r²SCAN-D4": 7.5, "B2GP-PLYP-D3(BJ)": 7.92}], "agreement": {"margin": 0.05, "all methods": {"on_each_member's_sign": {"agree": 2, "disagree": 0}, "on_each_pair's_order": {"agree": 1, "disagree": 0}}, "PBE0-D3(BJ) against ωB97M-V": {"on_each_member's_sign": {"agree": 2, "disagree": 0}, "on_each_pair's_order": {"agree": 1, "disagree": 0}, "mean_difference": -0.19, "mean_absolute_difference_as_percent_of_the_mean_size": 2.6, "mean_absolute_difference_in_changes_between_members_as_percent_of_their_mean_size": 9.1}, "r²SCAN-D4 against ωB97M-V": {"on_each_member's_sign": {"agree": 2, "disagree": 0}, "on_each_pair's_order": {"agree": 1, "disagree": 0}, "mean_difference": -0.425, "mean_absolute_difference_as_percent_of_the_mean_size": 5.7, "mean_absolute_difference_in_changes_between_members_as_percent_of_their_mean_size": 6.4}, "B2GP-PLYP-D3(BJ) against ωB97M-V": {"on_each_member's_sign": {"agree": 2, "disagree": 0}, "on_each_pair's_order": {"agree": 1, "disagree": 0}, "mean_difference": -0.215, "mean_absolute_difference_as_percent_of_the_mean_size": 2.9, "mean_absolute_difference_in_changes_between_members_as_percent_of_their_mean_size": 31.8}}}, {"quantity": "the adiabatic ionisation energy, in eV", "methods_and_checks": ["Single points in PySCF, in a triple-zeta basis with diffuse functions (quadruple zeta for CCSD(T)), on ωB97X-D3(BJ) structures, with a shared spin–orbit shift and, unless the value is vertical, zero-point energy. A member may never have been made. Each ion has the lowest form that any start reached. Other isomers weren't searched for, and may lie lower. The check that follows covers only the members that are marked as within it. On 23 measured adiabatic ionisation energies of transition metals' compounds (small oxides, carbonyls, Cp compounds and three monofluorides), ωB97M-V is off by a mean of 0.22 eV (2.9%), which passes the limit of 5% that was set beforehand, as do its trends."], "members": [{"member": "Ti(NMe2)(OH)2", "ωB97M-V": 6.65, "PBE0-D3(BJ)": 6.53, "r²SCAN-D4": 6.35, "B2GP-PLYP-D3(BJ)": 6.35, "CCSD(T)": 6.47}, {"member": "Ti(NMe2)2(OH)2", "note": "In the reference determinant of B2GP-PLYP-D3(BJ), Ti(NMe2)2(OH)2⁺ is a mixture of spins (⟨S²⟩ is 0.99, against 0.75 for a pure doublet), which makes B2GP-PLYP-D3(BJ) less sure.", "ωB97M-V": 7.02, "PBE0-D3(BJ)": 6.81, "r²SCAN-D4": 6.69, "B2GP-PLYP-D3(BJ)": 7.11}], "agreement": {"margin": 0.05, "all methods": {"on_each_member's_sign": {"agree": 2, "disagree": 0}, "on_each_pair's_order": {"agree": 1, "disagree": 0}}, "PBE0-D3(BJ) against ωB97M-V": {"on_each_member's_sign": {"agree": 2, "disagree": 0}, "on_each_pair's_order": {"agree": 1, "disagree": 0}, "mean_difference": -0.165, "mean_absolute_difference_as_percent_of_the_mean_size": 2.4, "mean_absolute_difference_in_changes_between_members_as_percent_of_their_mean_size": 24.3}, "r²SCAN-D4 against ωB97M-V": {"on_each_member's_sign": {"agree": 2, "disagree": 0}, "on_each_pair's_order": {"agree": 1, "disagree": 0}, "mean_difference": -0.315, "mean_absolute_difference_as_percent_of_the_mean_size": 4.6, "mean_absolute_difference_in_changes_between_members_as_percent_of_their_mean_size": 8.1}, "B2GP-PLYP-D3(BJ) against ωB97M-V": {"on_each_member's_sign": {"agree": 2, "disagree": 0}, "on_each_pair's_order": {"agree": 1, "disagree": 0}, "mean_difference": -0.105, "mean_absolute_difference_as_percent_of_the_mean_size": 2.9, "mean_absolute_difference_in_changes_between_members_as_percent_of_their_mean_size": 105.4}}}, {"quantity": "the adiabatic electron affinity, in eV", "methods_and_checks": ["Single points in PySCF, in a triple-zeta basis with diffuse functions (quadruple zeta for CCSD(T)), on ωB97X-D3(BJ) structures, with a shared spin–orbit shift and, unless the value is vertical, zero-point energy. A member may never have been made. Each ion has the lowest form that any start reached. Other isomers weren't searched for, and may lie lower. The check that follows covers only the members that are marked as within it. On 36 measured adiabatic electron affinities of transition metals' compounds (mostly oxides and carbonyls, with only two halides), ωB97M-V is off by a mean of 0.20 eV (9.8%), which passes the limit of 12% that was set beforehand, as do its trends."], "members": [{"member": "Ti(NMe2)(OH)2", "note": "The methods disagree on the spin of Ti(NMe2)(OH)2⁻: the triplet is lower in PBE0-D3(BJ), by up to 0.04 eV. The relaxed Ti(NMe2)(OH)2⁻ is taken as the singlet in every method.", "ωB97M-V": 0.05, "PBE0-D3(BJ)": -0.05, "r²SCAN-D4": 0.03, "B2GP-PLYP-D3(BJ)": 0.06, "CCSD(T)": 0.2}, {"member": "Ti(NMe2)2(OH)2", "ωB97M-V": 0.48, "PBE0-D3(BJ)": 0.3, "r²SCAN-D4": 0.04, "B2GP-PLYP-D3(BJ)": 0.16}], "agreement": {"margin": 0.05, "all methods": {"on_each_member's_sign": {"agree": 0, "disagree": 0, "too_close_to_tell": 2}, "on_each_pair's_order": {"agree": 0, "disagree": 0, "too_close_to_tell": 1}}, "PBE0-D3(BJ) against ωB97M-V": {"on_each_member's_sign": {"agree": 1, "disagree": 0, "too_close_to_tell": 1}, "on_each_pair's_order": {"agree": 1, "disagree": 0}, "mean_difference": -0.14, "mean_absolute_difference_as_percent_of_the_mean_size": 52.8, "mean_absolute_difference_in_changes_between_members_as_percent_of_their_mean_size": 18.6}, "r²SCAN-D4 against ωB97M-V": {"on_each_member's_sign": {"agree": 0, "disagree": 0, "too_close_to_tell": 2}, "on_each_pair's_order": {"agree": 0, "disagree": 0, "too_close_to_tell": 1}, "mean_difference": -0.23, "mean_absolute_difference_as_percent_of_the_mean_size": 86.8, "mean_absolute_difference_in_changes_between_members_as_percent_of_their_mean_size": 97.7}, "B2GP-PLYP-D3(BJ) against ωB97M-V": {"on_each_member's_sign": {"agree": 1, "disagree": 0, "too_close_to_tell": 1}, "on_each_pair's_order": {"agree": 1, "disagree": 0}, "mean_difference": -0.155, "mean_absolute_difference_as_percent_of_the_mean_size": 62.3, "mean_absolute_difference_in_changes_between_members_as_percent_of_their_mean_size": 76.7}}}, {"quantity": "the peak of the total cross section for ionisation by electrons, in Å²", "methods_and_checks": ["The binary-encounter-Bethe (BEB) model, on PySCF's Hartree–Fock orbitals with its threshold moved to DFT's ionisation energy, or on G₀W₀'s levels from ωB97X-D3(BJ). Both have core potentials beyond Ne. On 1 measured peak cross section of a transition metal's compound, BEB on Hartree–Fock's levels is off by 0.30 Å² (2.0%), but that is too few to judge."], "members": [{"member": "Ti(NMe2)(OH)2", "BEB on Hartree–Fock's levels": 14.9, "BEB on G₀W₀'s levels": 17.2}, {"member": "Ti(NMe2)2(OH)2", "BEB on Hartree–Fock's levels": 22.1, "BEB on G₀W₀'s levels": 25.7}], "agreement": {"BEB on G₀W₀'s levels against BEB on Hartree–Fock's levels": {"on_each_member's_sign": {"agree": 2, "disagree": 0}, "on_each_pair's_order": {"agree": 1, "disagree": 0}, "mean_difference": 2.95, "mean_absolute_difference_as_percent_of_the_mean_size": 15.9, "mean_absolute_difference_in_changes_between_members_as_percent_of_their_mean_size": 18.1}}}, {"quantity": "the mean static electronic polarisability, in Å³", "methods_and_checks": ["ωB97M-V without its VV10 term, in PySCF, with all electrons in x2c-TZVPPall and diffuse functions. The polarisability is the electronic part alone, from the dipole in small static fields. The check that follows covers only the members that are marked as within it. On 16 measured polarisabilities (of hydrides, halides, three metallocenes and OsO4), ωB97M-V is off by a mean of 0.31 Å³ (3.6%), which passes the limit of 6% that was set beforehand, as do its trends."], "members": [{"member": "Ti(NMe2)(OH)2", "ωB97M-V": 12.3}, {"member": "Ti(NMe2)2(OH)2", "ωB97M-V": 17.8}]}]}